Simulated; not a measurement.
{"formula": "SrLaPdAg", "space_group": "Amm2", "property": "plasma frequency and Fermi velocity", "method": {"name": "r²SCAN", "program": "The DFT code and BoltzTraP2 26.3.1", "known_error": "In our tests on 28 metals, its plasma frequencies missed the measured ones by 13% in the median and were mostly too high, most of all in the magnets Fe and FeSn, at 1.7 and 2.6 times the measured."}, "notes": ["BoltzTraP2 interpolated the bands from 318 irreducible k-points. The sums over the Fermi surface are at 300 K, without spin–orbit coupling. The plasma frequency is Drude's, unscreened. All electrons are taken to have one mean free path λ, which isn't calculated. Correlations that make electrons heavier are left out."], "structure": {"cell": {"a": 4.522, "b": 4.16, "c": 11.955}, "sites": [["Sr", "2a", 0, 0, 0], ["La", "2b", 0.5, 0, 0.2754], ["Pd", "2a", 0, 0, 0.7283], ["Ag", "2b", 0.5, 0, 0.5712]], "relaxed_in": "r²SCAN", "starting_structure": "a calculated one from the Alexandria database"}, "values": {"plasma_frequency_eV": 3.78, "rms_fermi_velocity_1e5_m_per_s": 4.5, "resistivity_times_mean_free_path_1e-16_ohm_m2": 16.2, "lowest_plasma_frequency_eV": 3.34, "highest_plasma_frequency_eV": 4.16, "resistivity_times_mean_free_path_along_best_axis_1e-16_ohm_m2": 13.9, "resistivity_times_mean_free_path_along_worst_axis_1e-16_ohm_m2": 19.3}, "ground_state": {"method": "r²SCAN", "program": "dft", "energy_above_hull_meV_per_atom": 75, "magnetic_order": "none"}, "notes_on_the_results": {"notes": ["The plasma frequency is 4.16 eV along a, 3.81 along b and 3.34 along c, with a root mean square of 3.78. On their own k-mesh, these sums have 0.76 states per eV and atom at the Fermi level.", "The resistivity times λ is 13.9 × 10⁻¹⁶ Ω m² along a, 16.4 along b and 19.3 along c, with a harmonic mean of 16.2."]}, "run_times": {"this_property": ["r²SCAN single point with band energies, 3 runs (4 atoms, 400 k-points): from 19 s (bands at 132 k-points) to 24 s (bands at 318 k-points) on 4 vCPUs (AMD EPYC), summing to 66 s.", "BoltzTraP2, band interpolation and Boltzmann transport, 2 runs (4 atoms, 4 bands): 4 s (132 irreducible k-points) and 4 s (318 irreducible k-points) on 4 vCPUs (AMD EPYC).", "Together these used 4.9 vCPU-minutes."]}}